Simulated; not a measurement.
{"formula": "B2CS", "space_group": "I-42d", "property": "surface energy and band edges", "of": {"face": "(1 1 2)", "terminations": ["half a plane of B, with B at 0.31 Å and CS at 0.75 Å beneath it as cut", "half a plane of B, with CS at 1.64 Å beneath it as cut"]}, "method": {"name": "r²SCAN on a slab", "program": "dft"}, "notes": ["The cut leaves half of one plane on each side, and a face that ends in a whole plane can have very different values.", "The cut breaks 13.5 B–S (1.96 Å) and 6.8 B–C (1.65 Å) bonds per nm², for the two new faces together.", "The slab's two sides differ, so its energy and stress are their means, and any pair of numbers is in the order of the terminations.", "The slab is bare and stoichiometric. A learned potential (PET-OMat) chose its cut.", "The remaining notes are on the crystal's structure and ground state.", "The gap in r²SCAN is typically 20 to 30% too narrow, by our tests."], "caution": "Some of these results are doubtful; see the notes after them.", "values": {"mean_surface_energy_J_per_m2": null, "ionisation_energy_eV": null, "electron_affinity_eV": null}, "structure": {"cell": {"a": 4.149, "c": 8.201}, "sites": [["B", "8d", 0.1853, 0.25, 0.125], ["C", "4a", 0, 0, 0], ["S", "4b", 0, 0, 0.5]], "relaxed_in": "r²SCAN", "starting_structure": "a calculated one from the Alexandria database", "slab": {"atoms": 64, "thickness_A": 19.1, "surface_cell": {"a": 5.04, "b": 5.87, "gamma": 90.0}}}, "ground_state": {"method": "r²SCAN", "program": "dft", "energy_above_hull_meV_per_atom": 75, "magnetic_order": "none"}, "notes_on_the_results": {"notes": ["As cut, the slab has an electric field inside, from a polar cut or from charge that passes between its sides, and it wasn't relaxed. Another termination of this face needn't have one. Such a field tilts a slab's levels, and makes its energy depend on its thickness. So its figures are unreliable, and none is given as a value."], "on_the_method": {"known_error": "None applies, since it gives no value."}}, "run_times": {"this_property": ["The learned potential PET-OMat, first guess at the structure, which DFT may not use (8 atoms): 8 s on 4 vCPUs (Intel Xeon).", "The learned potential PET-OMat, screening and relaxations of candidate slabs, 4 runs (at most 128 atoms): from 55 s (1 face) to 12 min (13 faces) on 16 vCPUs (AMD EPYC), summing to 18 min.", "r²SCAN relaxation in a fixed cell, 2 runs (cell with vacuum): 44 s (32 atoms, 16 k-points, 6 steps) and 1.9 min (56 atoms, 8 k-points, 8 steps) on 4 vCPUs (Intel Xeon).", "r²SCAN relaxation in a fixed cell, 6 runs (cell with vacuum): from 21 s (48 atoms, 16 k-points, 4 steps) to 92 s (80 atoms, 40 k-points, 10 steps) on 16 vCPUs, summing to 5.5 min.", "r²SCAN single point, 12 runs: from 3 s (8 atoms, 144 k-points) to 3.4 min (56 atoms, 70 k-points, cell with vacuum) on 4 vCPUs, summing to 10 min.", "r²SCAN single point, 15 runs: from 8 s (48 atoms, 12 k-points, cell with vacuum) to 3.4 min (88 atoms, 70 k-points, cell with vacuum) on 16 vCPUs, summing to 15 min.", "r²SCAN single point with band energies, 2 runs (cell with vacuum): 32 s (48 atoms, 16 k-points, bands at 38 k-points) and 1.9 min (88 atoms, 70 k-points, bands at 21 k-points) on 16 vCPUs (AMD EPYC).", "r²SCAN single point with band energies, 2 runs (8 atoms, bands at 1 k-point): 3 s (147 k-points) and 3 s (5×5×5 k-mesh) on 4 vCPUs (Intel Xeon).", "HSE06 single point with band energies (8 atoms, 147 k-points, bands at 1 k-point): 6 s on 16 vCPUs (AMD EPYC).", "HSE06 single point, 3 runs (cell with vacuum): from 26 s (32 atoms, 9 k-points) to 60 s (56 atoms, 10 k-points) on 16 vCPUs, summing to 2.3 min.", "Together these used 13 vCPU-hours.", "These runs were for 6 cuts of its faces together."]}}